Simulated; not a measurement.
{"formula": "V7Al45", "space_group": "C2/m", "property": "pair of antisites", "of": {"defect": "Al and V on each other's sites", "charge": 0}, "method": {"name": "r²SCAN supercell, relaxed in a fixed cell", "program": "dft", "known_error": "It wasn't checked against measurement; in seven tests a larger cell changed it by up to 0.34 eV, and may change it by more where the two atoms aren't neighbours or leave their sites."}, "notes": ["Those differ slightly, which adds to the error of any difference between the runs, and can by itself fail a check.", "Two nearby atoms of unlike elements, from among Al and V, were exchanged in a supercell of 104 atoms that repeats every 11.0 Å, and all atoms were relaxed in the fixed cell.", "An element's sites are numbered in the order in which the structure lists them."], "structure": {"cell": {"a": 20.717, "b": 7.551, "c": 11.014, "beta": 107.02}, "sites": [["V", "2a", 0, 0, 0], ["V", "4i", 0.2511, 0, 0.2402], ["V", "8j", 0.0856, 0.3308, 0.4185], ["Al", "2d", 0, 0.5, 0.5], ["Al", "4i", 0.0823, 0, 0.4417], ["Al", "4i", 0.0894, 0, 0.8474], ["Al", "4i", 0.1288, 0, 0.1135], ["Al", "4i", 0.2246, 0, 0.9935], ["Al", "4i", 0.2925, 0, 0.5099], ["Al", "4i", 0.375, 0, 0.3627], ["Al", "4i", 0.385, 0, 0.7732], ["Al", "4i", 0.4787, 0, 0.2434], ["Al", "8j", 0.0361, 0.1865, 0.2054], ["Al", "8j", 0.0451, 0.1944, 0.623], ["Al", "8j", 0.0686, 0.3162, 0.9896], ["Al", "8j", 0.1646, 0.3064, 0.8548], ["Al", "8j", 0.1801, 0.1853, 0.3507], ["Al", "8j", 0.19, 0.1867, 0.6195], ["Al", "8j", 0.2056, 0.3135, 0.1321]], "relaxed_in": "r²SCAN", "starting_structure": "a calculated one from the Materials Project"}, "values": {"energy_to_exchange_two_nearby_atoms_eV": 0.82}, "ground_state": {"method": "r²SCAN", "program": "dft", "energy_above_hull_meV_per_atom": 17, "magnetic_order": "none"}, "notes_on_the_results": {"notes": ["The cheapest pair is Al1–V3 (2.55 Å), whose exchange takes 0.82 eV.", "The mean distance to the atoms that were nearest to each site goes from 2.64 to 2.62 Å with V on Al1's site (9 Al and 3 V, which end at 2.51 to 2.73 Å) and from 2.63 to 2.67 Å with Al on V3's site (2 V and 8 Al, which end at 2.54 to 2.85 Å).", "A learned potential (PET-OMat) gave DFT its first guesses, and found no other low minimum by pushing the atoms around this pair, leaving aside any in which it goes back. Also relaxed: Al2–V3 (2.51 Å), 0.28 eV higher; Al7–V3 (2.64 Å), 0.33 eV higher; Al13–V3 (4.60 Å), 0.47 eV higher; Al11–V3 (2.81 Å), 0.53 eV higher; Al9–V3 (2.78 Å), 0.53 eV higher; Al11–V3 (2.82 Å), 0.62 eV higher; Al6–V3 (2.73 Å), 0.67 eV higher; Al10–V3 (2.52 Å), 0.71 eV higher; Al7–V2 (2.53 Å), 0.71 eV higher; Al13–V3 (5.18 Å), 0.72 eV higher; Al13–V2 (2.71 Å), 0.73 eV higher; Al14–V3 (2.54 Å), 0.73 eV higher; and 6 more. That comparison is only on the relaxation's coarser k-points. Further pairs were relaxed only with that potential, which puts Al5–V3 (6.63 Å), Al12–V3 (4.69 Å), Al14–V2 (2.58 Å) and 38 more higher, though it can misrank them."]}, "run_times": {"this_property": ["The learned potential PET-OMat, relaxations of a supercell with an antisite pair (104 atoms, 60 defect positions): 84 s on 16 vCPUs (AMD EPYC).", "r²SCAN relaxation in a fixed cell, 34 runs (104 atoms, 12 k-points): from 51 s (4 steps) to 4.0 min (spin-polarised, 7 steps) on 16 vCPUs (AMD EPYC), summing to 59 min.", "r²SCAN single point, 15 runs: from 15 s (52 atoms, 24 k-points) to 6.1 min (104 atoms, 120 k-points) on 16 vCPUs (AMD EPYC), summing to 32 min.", "r²SCAN single point, 11 runs (104 atoms, 12 k-points, spin-polarised): 6.3 to 11 min each on 16 vCPUs (AMD EPYC), summing to 87 min.", "Together these used 48 vCPU-hours.", "Its runs, timed or not, include those on the perfect crystal."]}}